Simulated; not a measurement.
{"formula": "CsCaCl3", "space_group": "Pm-3m", "property": "an insulator's quasiparticle gap, as photoemission measures it", "method": {"name": "G₀W₀, starting from the crystal as relaxed in r²SCAN+rVV10", "program": "dft", "settings": {"start": "HSE06"}, "as_run": ["G₀W₀ from HSE06, by the DFT code, on the structure that r²SCAN+rVV10 relaxed in the DFT code, with the screening's full dependence on frequency and without spin–orbit coupling or phonons."], "by_quantity": ["band gap, least direct gap: G₀W₀ from HSE06"], "in_general": "One step of many-body perturbation theory corrects a starting functional's band edges for screened exchange and correlation. Excitons, phonons and spin–orbit coupling, which usually lower absorption edges, are left out. Started from r²SCAN it averaged 0.1 eV above 24 simple solids' measured gaps, and started from HSE06 0.3, scattering by 0.2. From r²SCAN, shallow filled d levels left gaps too narrow, by 1.4 eV in CuCl and 0.5 in ZnO, probably partly because our basis is incomplete. The DFT code calculates the quasiparticle levels. Our own scripts extrapolate them in plane waves and k-points, interpolate the corrections onto the crystal's denser bands, and for heavy atoms may estimate spin–orbit coupling from its effect in r²SCAN."}, "notes": ["G₀W₀ from HSE06, by the DFT code, on the structure that r²SCAN+rVV10 relaxed in the DFT code, with the screening's full dependence on frequency and without spin–orbit coupling or phonons."], "values": {"band_gap_by_G₀W₀_from_HSE06_in_eV": 8.75, "least_direct_gap_by_G₀W₀_from_HSE06_in_eV": 8.96, "excess_of_the_least_direct_gap_over_the_band_gap_by_G₀W₀_from_HSE06_in_eV": 0.21}, "structure": {"cell": {"a": 5.367}, "sites": [["Cs", "1a", 0, 0, 0], ["Ca", "1b", 0.5, 0.5, 0.5], ["Cl", "3c", 0, 0.5, 0.5]], "relaxed_in": "r²SCAN+rVV10", "starting_structure": "the ideal cubic perovskite, at the Materials Project's calculated volume"}, "notes_on_the_results": {"notes": ["Band gap by G₀W₀: 8.75 eV, indirect, from R to Γ. The least direct gap is 8.96 eV, at Γ.", "In HSE06, G₀W₀'s two edge states lie 6.85 eV apart. With bare exact exchange in place of HSE06's exchange and correlation they would lie 13.8 eV apart, so screening takes back 5.1 eV. The quasiparticles' weights Z are 0.82 at the top and 0.88 at the bottom.", "Convergence: 32 k-points, with the screening and the empty bands cut off at 100 eV, give an unconverged 8.42 eV. Extrapolating the mesh, from 16 and 32 points, changes that by −0.01 eV. Extrapolating the basis, by runs with harder PAW files and cutoffs of up to 400 eV on a coarser mesh, from r²SCAN, and by a remainder that is fitted to higher cutoffs in small cells, changes it by +0.34 eV. The numerical error is about ±0.07 eV, mostly from the basis.", "Spin–orbit coupling narrows r²SCAN's gap by 0.03 eV."], "on_the_method": {"caveats": ["The numerical error is about ±0.07 eV, mostly from the basis."], "uncertainty_of_the_calculation": {"band gap": "0.07 eV"}}}, "run_times": {"this_calculation": ["G₀W₀@HSE06 quasiparticle energies with their ground state, 2 runs (5 atoms, 371 bands, 100 eV screening cutoff): 26 s (16 k-points) and 30 s (32 k-points) on 4 vCPUs (AMD EPYC).", "G₀W₀@r²SCAN quasiparticle energies with their ground state, 3 runs (5 atoms, 2 k-points): from 12 s (371 bands, 100 eV screening cutoff) to 28 s (1,491 bands, 260 eV screening cutoff) on 4 vCPUs (AMD EPYC), summing to 56 s.", "G₀W₀@r²SCAN quasiparticle energies with their ground state (5 atoms, 2 k-points, 2,828 bands, 400 eV screening cutoff): 18 s on 16 vCPUs (AMD EPYC).", "r²SCAN+rVV10 single point with band energies (5 atoms, 54 k-points, bands at 3 k-points): 7 s on 4 vCPUs (AMD EPYC).", "r²SCAN single point, 2 runs (5 atoms): 4 s (256 k-points) and 7 s (54 k-points) on 4 vCPUs.", "r²SCAN single point with band energies, 2 runs (5 atoms, 54 k-points): 6 s (bands at 36 k-points) and 7 s (bands at 10 k-points) on 4 vCPUs (AMD EPYC).", "r²SCAN+SOC single point with band energies (5 atoms, 54 k-points, with a search for the band edges over many further k-points): 4 s on 16 vCPUs (AMD EPYC).", "Together these used 15 vCPU-minutes."]}}